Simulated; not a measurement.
{"formula": "MgZr2Ir3", "space_group": "P4/mmm", "property": "optical response and colour of a metal", "method": {"name": "r²SCAN", "program": "dft", "known_error": "In our tests on 21 metals, its reflectance near 633 nm missed the measured one by 4 percentage points in the median, but by 19 to 28 in copper, TiN and AuAl₂, and in an earlier test by 38 in VN."}, "notes": ["The spectrum is that of independent particles, without local fields or spin–orbit coupling. The free electrons' damping isn't calculated, but taken as 0.1 eV. The transitions between bands are smeared by 0.1 eV, and their lifetimes, which would smooth peaks and dips, are left out.", "A reflectance is a flat surface's at normal incidence, and the colour is that of its mirror reflection in daylight. They and ε are means over polarisations. The film is free-standing and has that mean ε, and the sunlight is AM1.5G. The sphere is far smaller than the wavelength, and a value for a range is a mean over photon energy.", "The lowest plasmon is taken as the first energy at which ε₁ rises through zero with an ε₂ under 2, or under 5 if that zero is sharp. The strongest peak of energy loss can lie far higher. Over 8 eV ε₁ often grazes zero, so the plasmon can be many eV wide, and another zero could have counted. Its energy hasn't been tested against measurement."], "caution": "The crystal's structure or ground state is in some doubt; see the notes after the results.", "values": {"unscreened_plasma_energy_of_free_electrons_eV": 4.9, "least_unscreened_plasma_energy_over_polarisations_eV": 3.92, "polarisation_of_plasmon_and_onset": "along c", "lowest_plasmon_eV": 12.18, "interband_onset_eV": null, "reflectance_percent": {"450 nm": 48, "550 nm": 51, "633 nm": 57, "650 nm": 57}, "permittivity_at_633_nm": {"ε1": 0.67, "ε2": 23}, "interband_ε2": {"0.5 eV": 50, "0.75 eV": 39, "1 eV": 25, "1.25 eV": 25, "1.5 eV": 24, "2 eV": 22, "3 eV": 15, "5 eV": 14}, "colour_CIELAB": {"L*": 77, "a*": 4, "b*": 4, "C*": 6}, "sunlight_absorbed_by_an_opaque_piece_percent": 42, "daylight_through_a_10_nm_film_percent": 23, "width_of_hyperbolic_range_eV": 0.0, "absorption_of_a_small_sphere_in_water_um2_per_um3": {"400 to 700 nm": 14, "700 to 1350 nm": 5.1}, "mean_interband_ε2_from_800_to_2500_nm": 31}, "structure": {"cell": {"a": 3.16, "c": 10.171}, "sites": [["Mg", "1a", 0, 0, 0], ["Zr", "2g", 0, 0, 0.3216], ["Ir", "1d", 0.5, 0.5, 0.5], ["Ir", "2h", 0.5, 0.5, 0.162]], "relaxed_in": "r²SCAN", "starting_structure": "a guess, made by putting other elements into a known structure and scaling its cell"}, "ground_state": {"method": "r²SCAN", "program": "dft", "energy_above_hull_meV_per_atom": 84, "magnetic_order": "none"}, "notes_on_the_results": {"notes": ["The free electrons' plasma energy is 4.90 eV (3.9 across c and 6.4 along c). The plasmon is given for light polarised along c, where the crystal conducts best. That polarisation's ε₁ first rises through zero at 2.32 eV, but with an ε₂ of 9.4 that is too damped to count as a plasmon. The lowest zero that is sharp, or has little loss, is the plasmon at 12.18 eV.", "For light polarised along c, the ε₂ of the transitions between bands is already over 1 at 0.3 eV, the lowest energy that is looked at, so no onset is given. A clear window, in which it stays under 1 just above the plasmon, is looked for only where the plasmon lies under 5 eV.", "At 633 nm, by axis, ε is 3.7 + 28i across c and −5.4 + 13i along c.", "The absorption of a small sphere of it in water has no strong, clear peak between 0.5 and 5 eV, but rises to 39 μm² per μm³ by 5 eV. The sphere's plasmon needs ε₁ near −3.5 and a small ε₂.", "From 1.10 eV to 2.31 eV, ε₁ is negative for one polarisation and positive for another, and that is the widest of several such stretches. But to count as hyperbolic it has to be larger in size than ε₂ in both, and no such range is 0.05 eV wide. Within that stretch it comes nearest at 1.36 eV, where ε is 9.3 + 26i across c and −17 + 25i along c.", "The remaining notes are on the crystal's structure and ground state.", "Started from a learned potential's guess instead, DFT relaxes the crystal into another form, with space group P4/mmm and 17.00 Å³ per atom, which is 22 meV per atom lower, and which the energy above the hull doesn't count."]}, "run_times": {"this_property": ["r²SCAN single point with independent-particle optics (6 atoms, 588 k-points, 147-point k-mesh for the optics, 100 bands, k·p interpolation between the k-points): 52 s on 4 vCPUs (AMD EPYC)."]}}